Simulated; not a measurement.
{"formula": "CsLaFe4P4", "space_group": "P4/mmm", "property": "relaxed structure and formation energy", "method": {"name": "r²SCAN", "program": "dft", "known_error": "On magnetic metals in our tests, it missed measured formation enthalpies by 0.08 eV per atom and volumes by 2% on average. Its competing phases and elements may have used any of our builds. Put on one zero, their energies agreed within 0.13 meV per atom in nine of ten, but about one magnetic run in fifty ended in another state."}, "notes": ["A learned potential took the relaxation's first steps, and DFT finished it. No distortion of lower symmetry was looked for, except any that an order of spins or orbitals brings, so the crystal may be unstable against one.", "The hull is built from a list of measured and predicted phases of these elements, in the same method. Most of those were relaxed by a learned potential and then loosely by DFT, which in a few left the potential's cell as it was.", "In our tests the cohesive energies of 22 transition metals missed by 0.4 eV per atom on average, and a compound carries its elements' errors in proportion.", "The states at the Fermi level are averaged over about 0.1 eV.", "A label such as P1 counts that element's sites, in the structure's order.", "Our list of phases has no other structure of this formula, so none was compared.", "r²SCAN puts the magnetic metals Cr, Fe and Co too low in energy beside many of their compounds, so one that has been made can seem unstable, most of all where that element is among its competing phases. In our tests, the formation energies of CoSb, Co₂P, Zr₂Co, HfCo₂, FeGe, FeSi and Cr₃Si lay about 0.1 to 0.2 eV per atom above measured ones, but those of Pt's alloys with Cr or Fe (CrPt₃, FePt, FePt₃ and Fe₃Pt) lay about as far below.", "In square sheets of Fe in tetrahedra, r²SCAN gives moments that are too large, and often a gap. Real crystals with such sheets are mostly metals, with smaller moments or, as in FeSe and LiFeAs, no magnetic order.", "r²SCAN can give a metal moments that are too large, or that the real one lacks, and can choose the wrong order."], "caution": "Some of these results are doubtful; see the notes after them.", "values": {"formation_energy_eV_per_atom": -0.713, "energy_above_hull_meV_per_atom": 2, "cohesive_energy_eV_per_atom": 4.39, "band_gap_eV": 0.0, "states_at_fermi_level_per_eV_per_atom": 0.28, "unenhanced_sommerfeld_coefficient_mJ_per_K2_per_mol_of_atoms": 0.66, "density_g_per_cm3": 5.32, "volume_Å3_per_atom": 19.32, "magnetic_order": "antiferromagnetic", "kind_of_order_is_decided_in_this_method": true, "net_moment_μB_per_formula_unit": 0.0, "dimensions_of_bonding": 3, "is_polar": false, "nearest_neighbours_Å": {"Fe–P": 2.27, "La–P": 3.17, "Cs–P": 3.67}, "neighbours": {"Cs": "8 P at 3.67 Å [distorted CsP₈ cube]", "La": "8 P at 3.17 Å, 8 Fe at 3.40 Å and 4 La at 3.88 Å [LaP₈ cube; 2 more P at 3.99 Å]", "Fe": "4 P (2 at 2.27 and 2 at 2.28 Å), 4 Fe at 2.74 Å and 2 La at 3.40 Å [FeP₄ tetrahedron, angles 106 to 117°]", "P1": "4 Fe at 2.28 Å and 4 La at 3.17 Å", "P2": "4 Fe at 2.27 Å and 4 Cs at 3.67 Å"}, "shortest_distances_of_other_pairs_Å": {"Cs–Cs": 3.88}, "lowest_mixture_of_other_formulas": [{"formula": "CsFe2P2", "space_group": "I4/mmm", "share_of_atoms": 0.5, "formation_energy_eV_per_atom": -0.505, "structure_is_from": "the Materials Project"}, {"formula": "Fe3P", "space_group": "I-4", "share_of_atoms": 0.2, "formation_energy_eV_per_atom": -0.264, "structure_is_from": "the Materials Project"}, {"formula": "LaP", "space_group": "Fm-3m", "share_of_atoms": 0.2, "formation_energy_eV_per_atom": -1.823, "structure_is_from": "the Materials Project"}, {"formula": "FeP", "space_group": "Pnma", "share_of_atoms": 0.1, "formation_energy_eV_per_atom": -0.45, "structure_is_from": "the Materials Project"}], "energy_above_that_mixture_meV_per_atom": 2}, "structure": {"cell": {"a": 3.876, "c": 12.864}, "sites": [["Cs", "1a", 0, 0, 0], ["La", "1d", 0.5, 0.5, 0.5], ["Fe", "4i", 0, 0.5, 0.2827], ["P", "2g", 0, 0, 0.3764], ["P", "2h", 0.5, 0.5, 0.1902]], "relaxed_in": "r²SCAN", "before_relaxation": {"source": "a calculated one, made by putting other elements into a structure from the Materials Project or the Crystallography Open Database and relaxing it with the learned potential PET-OMat", "space_group": "P4/mmm", "cell": {"a": 3.823, "c": 12.573}, "sites": [["Cs", "1a", 0, 0, 0], ["La", "1d", 0.5, 0.5, 0.5], ["Fe", "4i", 0, 0.5, 0.2854], ["P", "2g", 0, 0, 0.37], ["P", "2h", 0.5, 0.5, 0.1981]]}}, "notes_on_the_results": {"notes": ["Through its 8 P, La shares faces with 4 La, edges with 4 La and 8 Fe, and corners with 16 Fe. Through its 4 P, Fe shares edges with 2 La and 4 Fe, and corners with 4 La and 4 Fe (Fe–P–Fe 116 to 117°). That count leaves out Cs.", "The formation energy is relative to bcc Cs, double hcp La, ferromagnetic bcc Fe and black P (measured enthalpies usually start from red P or else from white P, which lies higher).", "In its magnetic order, a distortion strains the crystal by up to 1.3%, which is averaged out in the structure that is given.", "It has no gap, as the valence and conduction bands overlap, by at least 0.28 eV."]}, "run_times": {"relaxation_and_ground_state": ["r²SCAN single point, 24 runs: from 10 s (10 atoms, 196 k-points, light settings) to 87 s (10 atoms, 243 k-points, spin-polarised, light settings) on 4 vCPUs (Intel Xeon), summing to 11 min.", "r²SCAN single point, 18 runs (20 atoms, spin-polarised): from 5 s (100 k-points, light settings) to 45 s (128 k-points, light settings) on 16 vCPUs, summing to 5.4 min.", "r²SCAN relaxation (10 atoms, 196 k-points, 5 steps): 21 s on 4 vCPUs (Intel Xeon).", "r²SCAN relaxation, 5 runs (spin-polarised): from 10 s (10 atoms, 196 k-points, 8 steps) to 45 s (20 atoms, 100 k-points, 7 steps) on 16 vCPUs, summing to 2.6 min.", "r²SCAN single point with band energies, 3 runs (20 atoms, 252 k-points, spin-polarised): from 15 s (bands at 25 k-points) to 29 s (bands at 130 k-points) on 16 vCPUs (AMD EPYC), summing to 60 s.", "Together these used 3.2 vCPU-hours."]}}